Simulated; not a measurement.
{"formula": "ScHfInGa", "space_group": "P4mm", "property": "plasma frequency and Fermi velocity", "method": {"name": "r²SCAN", "program": "The DFT code and BoltzTraP2 26.3.1", "known_error": "In our tests on 28 metals, its plasma frequencies missed the measured ones by 13% in the median and were mostly too high, most of all in the magnets Fe and FeSn, at 1.7 and 2.6 times the measured."}, "notes": ["BoltzTraP2 interpolated the bands from 594 irreducible k-points. The sums over the Fermi surface are at 300 K, without spin–orbit coupling. The plasma frequency is Drude's, unscreened. All electrons are taken to have one mean free path λ, which isn't calculated. Correlations that make electrons heavier are left out.", "These are the figures of the magnetic order that is given, and can change much with that order.", "The remaining notes are on the crystal's structure and ground state.", "r²SCAN can give a metal moments that are too large, or that the real one lacks, and can choose the wrong order."], "caution": "The crystal's structure or ground state is in some doubt; see the notes after the results.", "structure": {"cell": {"a": 3.068, "c": 8.496}, "sites": [["Sc", "1a", 0, 0, 0], ["Hf", "1a", 0, 0, 0.4566], ["In", "1b", 0.5, 0.5, 0.7264], ["Ga", "1b", 0.5, 0.5, 0.229]], "relaxed_in": "r²SCAN", "starting_structure": "a calculated one from the Alexandria database"}, "values": {"plasma_frequency_eV": 4.29, "rms_fermi_velocity_1e5_m_per_s": 4.52, "resistivity_times_mean_free_path_1e-16_ohm_m2": 13.4, "lowest_plasma_frequency_eV": 3.04, "highest_plasma_frequency_eV": 4.79, "resistivity_times_mean_free_path_along_best_axis_1e-16_ohm_m2": 11.2, "resistivity_times_mean_free_path_along_worst_axis_1e-16_ohm_m2": 22.0, "spin_polarisation_of_current_percent": 6}, "ground_state": {"method": "r²SCAN", "program": "dft", "energy_above_hull_meV_per_atom": 108, "magnetic_order": "ferromagnetic", "kind_of_order_is_decided_in_this_method": false}, "notes_on_the_results": {"notes": ["The plasma frequency is 4.79 eV in the ab plane and 3.04 along c, with a root mean square of 4.29.", "The resistivity times λ is 11.2 × 10⁻¹⁶ Ω m² in the ab plane and 22.0 along c, with a harmonic mean of 13.4.", "The mean plasma frequency is 3.12 eV for the majority spin and 2.95 eV for the minority spin, which add in squares. In these sums the two spins have 0.44 and 0.25 states per eV and atom, with root-mean-square velocities of 4.10 and 5.17 × 10⁵ m/s. With one relaxation time, the current's spin polarisation is 6%, in favour of the majority spin.", "The remaining notes are on the crystal's structure and ground state.", "The magnetic order is undecided, since the lowest states are too close to rank with confidence."]}, "run_times": {"this_property": ["r²SCAN single point with band energies, 5 runs (4 atoms, 3,200 k-points, spin-polarised): from 17 s (bands at 320 k-points) to 26 s (bands at 243 k-points) on 16 vCPUs, summing to 1.7 min.", "BoltzTraP2, band interpolation and Boltzmann transport, 3 runs (4 atoms, 6 bands): from 11 s (105 irreducible k-points) to 21 s (594 irreducible k-points) on 4 vCPUs (AMD EPYC), summing to 45 s.", "Together these used 31 vCPU-minutes."]}}